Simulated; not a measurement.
{"formula": "RbHg5Br11", "space_group": "C2/m", "property": "relaxed structure and formation energy", "method": {"name": "r²SCAN+rVV10", "program": "dft", "known_error": "On layered crystals in our tests, it missed measured formation enthalpies by 0.08 eV per atom and volumes by 1.9% on average. Its competing phases and elements may have used any of our builds. Put on one zero, their energies agreed within 0.13 meV per atom in nine of ten, but about one magnetic run in fifty ended in another state."}, "notes": ["The values with spin–orbit coupling rest on a further run, with no atom moved. All the others leave it out.", "The hull is built from a list of measured and predicted phases of these elements, in the same method. Most of those were relaxed by a learned potential and then loosely by DFT, which in a few left the potential's cell as it was.", "A label such as Hg1 counts that element's sites, in the structure's order.", "The formation energy is relative to bcc Rb, solid Hg and solid Br₂.", "Our list of phases has no other structure of this formula, so none was compared.", "The gap of a halide in r²SCAN+rVV10 is typically 25 to 35% too narrow, by our tests."], "values": {"formation_energy_eV_per_atom": -0.722, "energy_above_hull_meV_per_atom": 1, "cohesive_energy_eV_per_atom": 1.95, "band_gap_eV": 2.47, "gap_is_direct": false, "least_direct_gap_eV": 2.59, "density_g_per_cm3": 6.09, "volume_Å3_per_atom": 31.56, "magnetic_order": "none", "formation_energy_with_spin_orbit_eV_per_atom": -0.718, "band_gap_with_spin_orbit_eV": 2.39, "least_direct_gap_with_spin_orbit_eV": 2.54, "dimensions_of_bonding": 2, "is_polar": false, "nearest_neighbours_Å": {"Hg–Br": 2.46, "Rb–Br": 3.4}, "neighbours": {"Rb": "12 Br at 3.40 to 4.27 Å [distorted RbBr₁₂ icosahedron]", "Hg1": "6 Br (2 at 2.46 and 4 at 3.31 Å, the nearest two 180° apart)", "Hg2": "7 Br (2 at 2.46 to 2.47 and 5 at 3.17 to 3.47 Å, the nearest two 176° apart)", "Br1": "4 Hg at 3.17 Å and 2 Rb at 3.40 Å", "Br2 and Br4": "3 Hg (1 at 2.46 and 2 at 3.31 to 3.47 Å) and 1 Rb at 3.82 to 4.27 Å", "Br3": "3 Hg (1 at 2.47, 1 at 3.26 and 1 at 3.33 Å) and 1 Rb at 3.73 Å"}, "shortest_distances_of_other_pairs_Å": {"Hg–Hg": 3.96}, "lowest_mixture_of_other_formulas": [{"formula": "HgBr2", "space_group": "Cmc2_1", "share_of_atoms": 0.706, "formation_energy_eV_per_atom": -0.542, "structure_is_from": "the Materials Project"}, {"formula": "RbHgBr3", "space_group": "Pnma", "share_of_atoms": 0.294, "formation_energy_eV_per_atom": -1.157, "structure_is_by_analogy": true}], "energy_above_that_mixture_meV_per_atom": 1}, "structure": {"cell": {"a": 12.069, "b": 14.843, "c": 6.799, "beta": 118.24}, "sites": [["Rb", "2a", 0, 0, 0], ["Hg", "2b", 0, 0.5, 0], ["Hg", "8j", 0.1855, 0.1668, 0.6836], ["Br", "2c", 0, 0, 0.5], ["Br", "4i", 0.3526, 0, 0.5971], ["Br", "8j", 0.0757, 0.2214, 0.2935], ["Br", "8j", 0.2037, 0.3768, 0.9198]], "relaxed_in": "r²SCAN+rVV10", "before_relaxation": {"source": "a calculated one from the Alexandria database", "space_group": "C2/m", "cell": {"a": 12.37, "b": 16.237, "c": 7.243, "beta": 118.25}, "sites": [["Rb", "2a", 0, 0, 0], ["Hg", "2b", 0, 0.5, 0], ["Hg", "8j", 0.188, 0.1517, 0.6632], ["Br", "2c", 0, 0, 0.5], ["Br", "4i", 0.3628, 0, 0.6116], ["Br", "8j", 0.0813, 0.2038, 0.2969], ["Br", "8j", 0.2006, 0.3766, 0.9554]]}}, "notes_on_the_results": {"notes": ["DFT reaches this structure both by itself and after a learned potential has taken the relaxation's first steps. No distortion of lower symmetry was looked for, except any that an order of spins or orbitals brings, so the crystal may be unstable against one.", "Through its 6 Br, Hg1 shares edges with 4 Hg, and corners with 4 Hg (Hg–Br–Hg 133°). Through its 7 Br, Hg2 shares a face with 1 Hg, edges with 4 Hg, and corners with 4 Hg. That count leaves out Rb.", "The strongest bonds, judged by their lengths, form layers, and the shortest contact between those is Hg–Br at 3.26 Å.", "No moments survive from a start with parallel spins.", "The band gap is indirect, from the zone-boundary point k = (1, 0, −0.5) to Γ. The least direct gap lies at Γ. Here k is in the reciprocal axes of the conventional cell."]}, "run_times": {"relaxation_and_ground_state": ["The learned potential PET-MAD, first guess at the structure, which DFT may not use (17 atoms): 11 s on 4 vCPUs (AMD EPYC).", "r²SCAN+rVV10 single point, 2 runs (17 atoms, 24 k-points, spin-polarised): 12 to 15 s each on 16 vCPUs (Intel Xeon).", "r²SCAN+rVV10 single point (17 atoms, 12 k-points): 9 s on 4 vCPUs (Intel Xeon).", "r²SCAN+rVV10 relaxation, 4 runs (17 atoms): from 7 s (72 k-points, 2 steps) to 18 s (24 k-points, 7 steps) on 16 vCPUs, summing to 53 s.", "r²SCAN+rVV10 single point with band energies, 2 runs (17 atoms, 24 k-points): 10 s (bands at 51 k-points) and 13 s (bands at 26 k-points) on 16 vCPUs.", "r²SCAN+rVV10+SOC single point with band energies (17 atoms, 12 k-points, bands at 10 k-points): 28 s on 16 vCPUs (Intel Xeon).", "Together these used 36 vCPU-minutes."]}}